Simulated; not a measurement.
{"material": "amorphous Si₉₀B₁₀ oxynitride with 81% N", "family": "silicate glasses and oxynitrides", "design": {"base": "Si", "second": "B", "second_percent": 10, "third": null, "third_percent": 0, "fourth": null, "fourth_percent": 0, "nitrogen": 81}, "nominal_atomic_percent": {"B": 4.19, "N": 47.08, "O": 11.04, "Si": 37.69}, "method": "One cell of this glass, which learned potentials quenched from the melt and DFT then relaxed. One cell's values scatter about the glass's. Springs kept the hot anions from pairing. So fast a quench leaves more disorder than a real glass has, and the composition may really crystallise or unmix. VASP then calculated the cells in r²SCAN+rVV10 at one k-point, without spin. A cell counts as relaxed if no force is over 0.15 eV/Å. A learned potential proposes how the ions follow a strain or a field, and directions in which it slides are pinned. That can leave one cell's modulus a fifth too high. The moduli are Voigt's averages, an upper bound. Neighbours are counted within 1.32 times the cation's usual distance to its three nearest anions, and their means are over the cations. The mean bond length averages each kind of bond's median. The formation energy is from the elements' crystals and molecules, whose runs had their own cutoff and k-meshes, with no correction. The electrons' responses are plain r²SCAN's. The spectrum is of independent electrons on a finer mesh, with the empty bands raised by HSE06's shift. Tauc's line is fitted where α is 30,000 to 200,000 per cm, and no gap is given where it ends well below the cells' lowest transitions. The index is at 633 nm, from ε∞ in a finite field, with that spectrum's dispersion.", "check_against_measurements": {"summary": "Against measurements on dense films and bulk glasses of oxides and oxynitrides, this method's mean error, and its root-mean-square error in a change, were: density 1% low and 5% (45 cases); Young's modulus 18% low and 21% (29 cases); index 1% high and 3% (34 cases); dielectric constant κ 3% low and 37% (76 cases); Tauc gap 13% low and 23% (31 cases, and 1 with no value). Over amorphous materials of all sorts, they were 1% high and 2% for 50 bond lengths, and 1% high and 13% for 53 coordination numbers. No formation energy or thermal conductivity was compared.", "properties": {"density": {"bar": "met", "least_change_taken_as_resolved": "12%"}, "Young's modulus": {"bar": "missed, with an error in a change of 21% (23% among films), against a bar of 11% and 64% for predicting no change", "least_change_taken_as_resolved": "26%"}, "refractive index": {"bar": "missed, with an error in a change of 4.1% among films, against a bar of 3.5% and 19% for predicting no change", "least_change_taken_as_resolved": "7%"}, "dielectric constant κ": {"bar": "missed, with an error in a change of 37% (45% among films), against a bar of 15% and 90% for predicting no change", "least_change_taken_as_resolved": "45%"}, "Tauc gap": {"bar": "missed, with an error in a change of 23%, against a bar of 9% and 39% for predicting no change", "least_change_taken_as_resolved": "26%"}, "mean bond length": {"bar": "missed, with an error in a change of 2.7% among films, against a bar of 2% and 22% for predicting no change", "least_change_taken_as_resolved": "4%"}, "mean coordination number": {"bar": "missed, with an error in a change of 13% (15% among films), against a bar of 10% and 69% for predicting no change", "least_change_taken_as_resolved": "17%"}}}, "caution": "Some of these results are doubtful; see the notes after them.", "atoms_in_the_cell": {"B": 4, "N": 46, "O": 11, "Si": 37}, "density_g_per_cm3": 2.931, "youngs_modulus_gpa": 234.593, "mean_coordination": 3.927, "mean_bond_length_angstrom": 1.708, "formation_energy_ev_per_atom": -1.358, "static_dielectric_constant": 7.536, "refractive_index": 1.946, "tauc_gap_ev": 4.653, "bulk_modulus_gpa": 157.06, "shear_modulus_gpa": 93.758, "electronic_dielectric_constant": 3.69, "hse06_gap_between_levels_at_gamma_ev": 3.869, "failures": [], "structure_from_the_learned_potential": {"cubic_cell_side_angstrom": 10.262, "positions_angstrom": {"B": [[5.545, 4.612, 6.329], [0.959, 5.33, 9.194], [4.365, 5.475, 1.597], [5.631, 3.799, 0.687]], "N": [[2.311, 0.111, 7.727], [6.863, 0.323, 8.664], [4.086, 1.576, 6.092], [4.224, 4.121, 1.072], [0.456, 4.081, 9.701], [5.69, 5.346, 5.113], [9.708, 3.741, 7.01], [0.407, 4.364, 4.595], [6.523, 3.536, 1.842], [3.042, 3.29, 3.832], [6.729, 3.925, 6.856], [4.766, 5.388, 2.939], [2.191, 7.909, 6.61], [2.817, 5.674, 4.864], [0.117, 1.651, 4.924], [9.326, 6.394, 2.982], [4.738, 0.231, 3.672], [0.772, 8.16, 1.349], [4.271, 6.716, 0.847], [1.393, 5.295, 2.301], [1.91, 2.82, 1.29], [9.677, 7.026, 6.291], [9.394, 9.659, 5.126], [3.903, 7.865, 4.472], [0.529, 8.643, 8.663], [8.171, 1.292, 3.152], [8.263, 0.277, 0.474], [7.875, 4.024, 4.012], [3.276, 2.416, 8.888], [9.475, 3.684, 2.058], [0.372, 0.188, 2.621], [4.29, 4.158, 6.852], [8.02, 5.634, 8.231], [5.551, 9.447, 1.056], [1.762, 0.29, 0.091], [7.603, 8.374, 7.249], [5.758, 3.951, 9.47], [0.67, 5.87, 7.927], [6.587, 7.973, 9.703], [4.009, 1.578, 1.327], [8.219, 2.885, 9.151], [5.848, 2.707, 4.504], [6.702, 6.912, 2.093], [2.01, 2.849, 6.454], [10.004, 1.25, 8.611], [1.497, 6.34, 10.084]], "O": [[4.782, 9.17, 7.316], [9.049, 7.289, 9.859], [8.027, 1.87, 5.925], [3.309, 8.072, 9.052], [8.45, 8.898, 2.492], [3.037, 9.472, 2.257], [2.167, 9.973, 4.666], [7.578, 7.665, 4.599], [1.254, 7.623, 3.906], [3.46, 5.341, 8.905], [6.361, 0.111, 5.799]], "Si": [[2.365, 7.278, 5.063], [8.785, 1.003, 4.813], [8.547, 8.215, 5.77], [3.223, 8.888, 7.648], [0.974, 0.025, 8.807], [6.802, 9.655, 10.148], [3.166, 6.64, 9.808], [8.9, 0.106, 2.104], [7.997, 2.92, 2.504], [0.348, 7.623, 10.053], [7.183, 4.085, 8.501], [7.924, 7.448, 3.001], [3.497, 3.165, 5.597], [9.441, 5.483, 7.196], [0.485, 3.088, 5.771], [5.313, 1.138, 5.019], [7.221, 3.177, 5.465], [9.406, 4.749, 3.467], [4.437, 6.2, 4.365], [4.574, 0.167, 1.966], [9.844, 3.022, 8.604], [1.922, 4.653, 3.849], [3.404, 3.006, 2.138], [0.687, 3.979, 1.2], [6.375, 9.622, 7.276], [8.307, 1.169, 9.224], [7.804, 7.294, 8.723], [2.707, 1.772, 0.157], [0.624, 0.122, 4.36], [2.906, 1.639, 7.339], [4.186, 3.928, 8.604], [6.013, 4.303, 3.525], [3.493, 9.385, 3.925], [1.464, 9.7, 1.557], [0.641, 6.893, 2.554], [5.771, 7.626, 0.969], [0.724, 7.479, 7.357]]}}, "structure_relaxed_by_dft": {"cubic_cell_side_angstrom": 10.253, "positions_angstrom": {"B": [[5.541, 4.615, 6.334], [0.974, 5.315, 9.173], [4.36, 5.48, 1.604], [5.624, 3.788, 0.684]], "N": [[2.314, 0.105, 7.725], [6.854, 0.319, 8.646], [4.099, 1.556, 6.087], [4.226, 4.124, 1.093], [0.467, 4.066, 9.682], [5.683, 5.361, 5.124], [9.701, 3.733, 7.004], [0.412, 4.353, 4.59], [6.512, 3.52, 1.84], [3.046, 3.292, 3.832], [6.729, 3.938, 6.856], [4.772, 5.415, 2.942], [2.181, 7.916, 6.602], [2.816, 5.688, 4.858], [0.093, 1.642, 4.94], [9.316, 6.385, 2.963], [4.75, 0.241, 3.668], [0.779, 8.151, 1.343], [4.263, 6.712, 0.844], [1.387, 5.284, 2.301], [1.91, 2.805, 1.288], [9.667, 7.011, 6.276], [9.374, 9.639, 5.13], [3.899, 7.886, 4.486], [0.519, 8.633, 8.653], [8.145, 1.283, 3.159], [8.243, 0.279, 0.476], [7.881, 4.021, 4.005], [3.272, 2.408, 8.876], [9.469, 3.673, 2.046], [0.365, 0.19, 2.618], [4.293, 4.144, 6.837], [8.024, 5.627, 8.23], [5.543, 9.434, 1.05], [1.768, 0.28, 0.092], [7.595, 8.352, 7.24], [5.745, 3.952, 9.459], [0.677, 5.861, 7.914], [6.563, 7.964, 9.678], [4.019, 1.576, 1.32], [8.208, 2.882, 9.146], [5.841, 2.729, 4.522], [6.693, 6.901, 2.076], [2.015, 2.82, 6.429], [9.992, 1.242, 8.616], [1.488, 6.325, 10.076]], "O": [[4.78, 9.148, 7.288], [9.028, 7.292, 9.862], [8.007, 1.873, 5.938], [3.309, 8.063, 9.042], [8.448, 8.883, 2.491], [3.03, 9.476, 2.27], [2.159, 9.991, 4.67], [7.561, 7.647, 4.584], [1.247, 7.634, 3.896], [3.456, 5.338, 8.889], [6.383, 0.093, 5.777]], "Si": [[2.355, 7.289, 5.055], [8.749, 0.989, 4.826], [8.532, 8.198, 5.754], [3.22, 8.876, 7.638], [0.977, 0.02, 8.802], [6.786, 9.643, 10.129], [3.155, 6.632, 9.803], [8.883, 0.104, 2.109], [7.987, 2.909, 2.497], [0.343, 7.611, 10.04], [7.175, 4.088, 8.501], [7.914, 7.433, 2.985], [3.508, 3.149, 5.582], [9.439, 5.472, 7.189], [0.484, 3.079, 5.765], [5.328, 1.14, 5.015], [7.229, 3.194, 5.469], [9.417, 4.742, 3.453], [4.443, 6.221, 4.367], [4.582, 0.173, 1.964], [9.834, 3.017, 8.595], [1.927, 4.657, 3.852], [3.402, 3.0, 2.138], [0.689, 3.966, 1.191], [6.373, 9.6, 7.26], [8.296, 1.168, 9.217], [7.796, 7.283, 8.717], [2.713, 1.758, 0.153], [0.611, 0.134, 4.356], [2.911, 1.624, 7.327], [4.175, 3.92, 8.589], [6.005, 4.307, 3.527], [3.492, 9.405, 3.941], [1.46, 9.693, 1.559], [0.64, 6.89, 2.547], [5.758, 7.618, 0.959], [0.719, 7.473, 7.347]]}}, "notes_on_the_results": {"known_limit": "Over the 6 cells of amorphous Si₉₀B₁₀ oxynitride with 81% N, 2 of the 25 B atoms have only two neighbours. The learned potential's fast quench often leaves such atoms, so boron's coordination here, and the properties that depend on it, needn't be a real glass's."}, "run_times": ["melt and quench on the learned potential PET-MAD-S 1.6 (with VASP's single points, to correct its pressure), 6 runs (98 to 100 atoms): 6,317 to 10,569 s each on 4 vCPUs (AMD EPYC, Intel Xeon).", "r²SCAN+rVV10 relaxation in VASP, 6 runs (98 to 100 atoms): 208 to 332 s each on 16 vCPUs (AMD EPYC, Intel Xeon).", "r²SCAN response to a field in VASP, 4 runs (98 atoms): 347 to 963 s each on 16 vCPUs (AMD EPYC, Intel Xeon).", "r²SCAN+rVV10 force constants in VASP, 4 runs (98 atoms): 345 to 566 s each on 16 vCPUs (AMD EPYC, Intel Xeon).", "r²SCAN+rVV10 elastic constants in VASP, 6 runs (98 to 100 atoms): 621 to 816 s each on 16 vCPUs (AMD EPYC).", "HSE06 levels in VASP, 4 runs (98 atoms): 80 to 116 s each on 16 vCPUs (AMD EPYC).", "r²SCAN optical spectrum in VASP, 4 runs (98 atoms): 400 to 654 s each on 16 vCPUs (AMD EPYC)."]}